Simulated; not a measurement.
{"material": "amorphous In₃₈Al₂₃Si₂₀Sn₁₉ oxide", "family": "amorphous oxide semiconductors", "design": {"base": "In", "second": "Sn", "second_percent": 19, "third": "Al", "third_percent": 23, "fourth": "Si", "fourth_percent": 20}, "nominal_atomic_percent": {"Al": 8.53, "In": 14.1, "O": 62.89, "Si": 7.42, "Sn": 7.05}, "method": "The learned potential PET-MAD-S 1.6 cooled 6 melts of about 99 atoms (starting temperature 3000 to 4000 K) at 65 to 87 K/ps, with its pressure corrected to DFT's, to 45% of their starting temperature, and then to 300 K in a few ps. r²SCAN+rVV10 then relaxed each glass's atoms and volume at 0 K. Springs kept the hot anions from pairing. So fast a quench leaves more disorder than a real glass has, and the composition may really crystallise or unmix. VASP then calculated the cells in r²SCAN+rVV10 at one k-point, without spin. A cell counts as relaxed if no force is over 0.15 eV/Å. A learned potential proposes how the ions follow a strain or a field, and directions in which it slides are pinned. That can leave one cell's modulus a fifth too high. The moduli are Voigt's averages, an upper bound. Neighbours are counted within 1.32 times the cation's usual distance to its three nearest anions, and their means are over the cations. The mean bond length averages each kind of bond's median. The formation energy is from the elements' crystals and molecules, whose runs had their own cutoff and k-meshes, with no correction. The electrons' responses are plain r²SCAN's. The spectrum is of independent electrons on a finer mesh, with the empty bands raised by HSE06's shift. Tauc's line is fitted where α is 30,000 to 200,000 per cm, and no gap is given where it ends well below the cells' lowest transitions. The index is at 633 nm, from ε∞ in a finite field, with that spectrum's dispersion.", "check_against_measurements": {"summary": "Against measurements on dense films and bulk glasses of oxides and oxynitrides, this method's mean error, and its root-mean-square error in a change, were: density 1% low and 5% (45 cases); Young's modulus 18% low and 21% (29 cases); index 1% high and 3% (34 cases); dielectric constant κ 3% low and 37% (76 cases); Tauc gap 13% low and 23% (31 cases, and 1 with no value). Over amorphous materials of all sorts, they were 1% high and 2% for 50 bond lengths, and 1% high and 13% for 53 coordination numbers. No formation energy or thermal conductivity was compared.", "properties": {"density": {"bar": "met", "least_change_taken_as_resolved": "12%"}, "Young's modulus": {"bar": "missed, with an error in a change of 21% (23% among films), against a bar of 11% and 64% for predicting no change", "least_change_taken_as_resolved": "26%"}, "refractive index": {"bar": "missed, with an error in a change of 4.1% among films, against a bar of 3.5% and 19% for predicting no change", "least_change_taken_as_resolved": "7%"}, "dielectric constant κ": {"bar": "missed, with an error in a change of 37% (45% among films), against a bar of 15% and 90% for predicting no change", "least_change_taken_as_resolved": "57%"}, "mean bond length": {"bar": "missed, with an error in a change of 2.7% among films, against a bar of 2% and 22% for predicting no change", "least_change_taken_as_resolved": "4%"}, "mean coordination number": {"bar": "missed, with an error in a change of 13% (15% among films), against a bar of 10% and 69% for predicting no change", "least_change_taken_as_resolved": "17%"}}}, "density_g_per_cm3": {"mean": 5.245, "standard_error": 0.052, "cells": 6}, "youngs_modulus_gpa": {"mean": 107.624, "standard_error": 4.256, "cells": 6}, "refractive_index": {"mean": 1.872, "standard_error": 0.008, "cells": 4}, "static_dielectric_constant": {"mean": 12.075, "standard_error": 0.438, "cells": 4}, "tauc_gap_ev": {"mean": 3.271, "standard_error": 0.073, "cells": 4}, "mean_coordination": {"mean": 5.164, "standard_error": 0.039, "cells": 6}, "mean_bond_length_angstrom": {"mean": 1.987, "standard_error": 0.004, "cells": 6}, "formation_energy_ev_per_atom": {"mean": -2.326, "standard_error": 0.009, "cells": 6}, "reuss_lower_bound_on_youngs_modulus_gpa": 95.927, "neighbours": {"Al": {"O": {"number": 4.68, "median_distance_angstrom": 1.816}}, "In": {"O": {"number": 5.774, "median_distance_angstrom": 2.166}}, "O": {"Al": {"number": 0.627, "median_distance_angstrom": 1.816}, "In": {"number": 1.3, "median_distance_angstrom": 2.166}, "Si": {"number": 0.483, "median_distance_angstrom": 1.638}, "Sn": {"number": 0.635, "median_distance_angstrom": 2.054}}, "Si": {"O": {"number": 4.091, "median_distance_angstrom": 1.638}}, "Sn": {"O": {"number": 5.643, "median_distance_angstrom": 2.054}}}, "spectrum": {"note": "Near and below the gap it includes the defect states that so fast a quench leaves.", "photon_energy_ev": [2.3, 2.8, 3.3, 3.8, 4.3, 4.8, 5.3, 5.8, 6.3], "epsilon_2": [0.0, 0.001, 0.023, 0.127, 0.386, 0.63, 0.916, 1.253, 1.431]}, "notes_on_the_results": {"remarks": ["HSE06's highest filled and lowest empty levels at Γ, which may be a defect's, lie 2.99, 3.23, 3.19, 2.80 eV apart in the cells. It puts the six levels on each side of the gap 1.15 eV further apart, on average, than r²SCAN does.", "Tauc's line is fitted to the cells' mean r²SCAN spectrum of independent electrons, raised by that much, where α is 30,000 to 200,000 cm⁻¹. α first reaches 10,000 cm⁻¹ at 3.75 eV and 100,000 cm⁻¹ at 5.10 eV.", "The cells' own indices are 1.892, 1.855, 1.868, 1.873, and those cells' mean density is 5.226 g/cm³."]}, "run_times": ["melt and quench on the learned potential PET-MAD-S 1.6 (with VASP's single points, to correct its pressure), 6 runs (97 to 102 atoms): 1,844 to 6,821 s each on 16 vCPUs (AMD EPYC, Intel Xeon).", "r²SCAN+rVV10 relaxation in VASP, 6 runs (97 to 102 atoms): 367 to 1,748 s each on 16 vCPUs (AMD EPYC, Intel Xeon).", "r²SCAN response to a field in VASP, 4 runs (97 to 102 atoms): 1,276 to 4,311 s each on 16 vCPUs (AMD EPYC).", "r²SCAN+rVV10 force constants in VASP, 4 runs (97 to 102 atoms): 912 to 1,647 s each on 16 vCPUs (AMD EPYC).", "r²SCAN+rVV10 elastic constants in VASP, 6 runs (97 to 102 atoms): 903 to 2,137 s each on 16 vCPUs (AMD EPYC, Intel Xeon).", "HSE06 levels in VASP, 4 runs (97 to 102 atoms): 205 to 323 s each on 16 vCPUs (AMD EPYC).", "r²SCAN optical spectrum in VASP, 4 runs (97 to 102 atoms): 822 to 2,414 s each on 16 vCPUs (AMD EPYC, Intel Xeon)."]}